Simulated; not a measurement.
{"formula": "CuIn3Se5", "space_group": "P1", "property": "band gap", "method": {"name": "HSE06, without phonons or spin–orbit coupling, but for the values that name the coupling", "program": "dft", "known_error": "In our tests on 80 compounds of Cu or Ag, HSE06 missed the measured gap by 0.35 eV on average, and was usually too narrow."}, "structure": {"cell": {"a": 5.736, "b": 7.06, "c": 7.08, "alpha": 80.2, "beta": 66.19, "gamma": 66.24}, "sites": [["Cu", "1a", 0, 0, 0], ["In", "1a", 0.4312, 0.3665, 0.8015], ["In", "1a", 0.6547, 0.5809, 0.1975], ["In", "1a", 0.8395, 0.8003, 0.5813], ["Se", "1a", 0.0921, 0.2536, 0.1195], ["Se", "1a", 0.2747, 0.4571, 0.484], ["Se", "1a", 0.4509, 0.7052, 0.9007], ["Se", "1a", 0.6509, 0.9188, 0.2889], ["Se", "1a", 0.9229, 0.0933, 0.683]], "relaxed_in": "r²SCAN+rVV10", "starting_structure": "a calculated one from the Materials Project"}, "values": {"band_gap_eV": 1.19, "gap_type": "direct", "valence_top_at": "Γ", "conduction_bottom_at": "Γ", "least_direct_gap_eV": 1.19, "band_gap_with_spin_orbit_eV": 1.16}, "measured": ["Measured on CuIn3Se5 (phase not stated): band gap 1.23 eV.", "Measured on CuIn3Se5 (phase not stated): band gap 1.21 eV (298 K).", "Measured on CuIn3Se5 (phase not stated): band gap 1.18 eV (ordered vacancy compound)."], "ground_state": {"method": "r²SCAN+rVV10", "program": "dft", "energy_above_hull_meV_per_atom": 4, "band_gap_eV": 0.55, "magnetic_order": "none"}, "notes_on_the_results": {"notes": ["The gap with spin–orbit coupling is HSE06's, less the 0.03 eV that the coupling takes from the gap in r²SCAN on this structure."]}, "run_times": {"this_property": ["HSE06 single point with band energies (9 atoms, 80 k-points, bands at 4 k-points): 70 s on 16 vCPUs (Intel Xeon 6975P-C).", "r²SCAN single point, 2 runs (9 atoms): 15 s (48 k-points) and 55 s (210 k-points) on 4 vCPUs.", "r²SCAN single point with band energies (9 atoms, 120 k-points, bands at 314 k-points): 4 s on one H100 GPU.", "r²SCAN single point with band energies, 3 runs (9 atoms, 120 k-points): from 16 s (bands at 8 k-points) to 35 s (bands at 7 k-points) on 4 vCPUs, summing to 68 s.", "r²SCAN+SOC single point with band energies (9 atoms, 80 k-points, with a search for the band edges over many further k-points): 72 s on 16 vCPUs (AMD EPYC).", "Together these used 47 vCPU-minutes and 4 s of an H100.", "Of these, the runs added for a study of the band edges with spin–orbit coupling (methods run: r²SCAN, r²SCAN+SOC) used 28 vCPU-minutes and 4 s of an H100.", "A calculation may also rest on runs that weren't added for it."]}}